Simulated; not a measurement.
{"formula": "GaSb0.622P0.378", "space_group": "F-43m", "property": "random alloy", "of": {"alloy": "GaSb1-xPx", "x": 0.378}, "method": {"name": "r²SCAN+rVV10 on a special quasirandom cell of 90 atoms, at 0 K and without the entropy of mixing; the gap is HSE06's without spin–orbit coupling, self-consistent on one k-point, plus what a dense mesh adds in the end members, and with degenerate band edges averaged", "program": "The DFT code, and icet 4.0 for the arrangement", "known_error": "In our tests on 14 alloys of tetrahedral semiconductors, the gap (with spin–orbit coupling, where that was calculated) was on average 0.2 eV narrower than the measured one (mostly at low temperature); and outside the nitrides the bowing was on average 0.1 eV off, and usually too small."}, "notes": ["A point with no name holds a band edge of an end member, and in the alloy may lie on a valley's slope.", "The distances are means over each shared site's 4 nearest atoms.", "Our list of phases has no other structure of this formula, so none was compared.", "Coordinates of k are in the reciprocal axes of the conventional cell."], "structure": {"cell": {"a": 5.847}, "sites": [["Ga", "4a", 0, 0, 0], [{"Sb": 0.622, "P": 0.378}, "4c", 0.25, 0.25, 0.25]], "relaxed_in": "r²SCAN+rVV10", "starting_structure": "one between the relaxed GaSb and GaP, both begun in the structure of GaSb, which is a calculated one from the Materials Project"}, "values": {"band_gap_eV": 1.14, "band_gap_with_spin_orbit_eV": 0.99, "gap_type": "direct", "valence_top_at": "Γ", "conduction_bottom_at": "Γ", "gaps_to_the_conduction_edge_at_other_points_eV": {"L": 1.29, "near k = (0.35, 0.35, 0.35)": 1.46, "near k = (0.85, 0, 0)": 1.47}, "bowing_at_this_x_eV": 2.08, "end_members_gaps_in_this_structure_eV": {"GaSb": 0.87, "GaP": 2.25}, "mixing_energy_meV_per_atom": 50.8, "interaction_parameter_eV_per_shared_site": 0.432, "formation_energy_eV_per_atom": -0.272, "density_g_per_cm3": 5.22, "volume_Å3_per_atom": 24.98, "volume_above_vegards_law_percent": -0.3, "mean_nearest_neighbour_distances_Å": {"Ga–Sb": 2.62, "Ga–P": 2.41}}, "ground_state": {"method": "r²SCAN+rVV10", "program": "dft", "energy_above_hull_meV_per_atom": 51}, "notes_on_the_results": {"notes": ["The gap with spin–orbit coupling is HSE06's, less the 0.15 eV that the coupling takes from r²SCAN+rVV10's gap in this cell.", "The bowing is of the gap at Γ, which is 0.87 eV in GaSb and 2.87 in GaP.", "The structure is the supercell's average, in GaSb's symmetry, and the atoms lie up to 0.32 Å from its sites. A learned potential took the relaxation's first steps, and DFT finished it.", "The formation energy is relative to α-Ga, black P (measured enthalpies start from red P or else from white P, which lies higher) and rhombohedral Sb."]}, "run_times": {"this_property": ["r²SCAN+rVV10 single point, 7 runs (2 atoms): from 2 s (6×6×6 k-mesh) to 8 s (9×9×9 k-mesh) on 4 vCPUs, summing to 34 s.", "r²SCAN+rVV10 relaxation, 2 runs (2 atoms, 4 steps): 3 s (6×6×6 k-mesh) and 8 s (7×7×7 k-mesh) on 4 vCPUs.", "r²SCAN+rVV10 relaxation (90 atoms, 2×2×2 k-mesh, 4 steps): 8.8 min on 16 vCPUs (AMD EPYC).", "r²SCAN+rVV10 single point with band energies, 7 runs (2 atoms): from 1 s (6×6×6 k-mesh, bands at 8 k-points) to 14 s (7×7×7 k-mesh, bands at 83 k-points) on 4 vCPUs, summing to 29 s.", "r²SCAN+rVV10 single point with band energies (90 atoms, 1 k-point, bands at 16 k-points): 7.8 min on 16 vCPUs (AMD EPYC).", "r²SCAN+rVV10+SOC single point with band energies, 4 runs (2 atoms): from 7 s (6×6×6 k-mesh, bands at 8 k-points) to 12 s (6×6×6 k-mesh, with a search for the band edges) on 4 vCPUs, summing to 35 s.", "r²SCAN+rVV10+SOC single point with band energies (90 atoms, 1 k-point, bands at 1 k-point): 50 min on 16 vCPUs (AMD EPYC).", "The learned potential PET-MAD, first guess at the structure, which DFT may not use (2 atoms): 12 s on 4 vCPUs (AMD EPYC).", "The learned potential PET-MAD, relaxations of the shaken end members, with the choice of their supercell (90 atoms): 49 s on 4 vCPUs (AMD EPYC).", "HSE06 single point with band energies, 4 runs (2 atoms, bands at 5 k-points): from 5 s (6×6×6 k-mesh) to 16 s (45 k-points) on 16 vCPUs (AMD EPYC), summing to 43 s.", "icet and the learned potential PET-MAD, search for a special quasirandom structure, and its relaxation to start DFT from (90 atoms): 50 s on 4 vCPUs (AMD EPYC).", "HSE06 single point with unfolded bands (90 atoms, 1 k-point, bands at 5 k-points): 40 min on 32 vCPUs (AMD EPYC).", "Together these used 39 vCPU-hours.", "Of these, the runs added for a random alloy's supercell used 39 vCPU-hours.", "Its runs, timed or not, include those on its pure end members."]}}